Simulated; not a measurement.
{"formula": "HfTiNi2Cu2Ga2", "space_group": "P-4m2", "property": "Bader charges", "method": {"name": "r²SCAN, with Bader's analysis of the density", "program": "our DFT code", "known_error": "In our tests on over 100 crystals, our DFT code's and VASP's mean charges of an element differed by 0.01 e in the median, and by about 0.3 e at most, in perchlorates, where our DFT code's match a calculation with all the electrons."}, "notes": ["Sites are numbered by element in the order of the structure's list, and are given only where an element's atoms differ by 0.05 e or more.", "A Bader charge is not an oxidation state: in a salt it's usually smaller, and in an alloy it also counts how the atoms share the space.", "Our own script averages the atoms' charges, and gives any maximum of the density on a bond between two like atoms of a non-metal or metalloid to those atoms.", "Electrons between the atoms, as in an electride, count as an atom's unless the density has a maximum there.", "The values leave out spin–orbit coupling."], "structure": {"cell": {"a": 4.219, "c": 6.03}, "sites": [["Hf", "1a", 0, 0, 0], ["Ti", "1c", 0.5, 0.5, 0.5], ["Ni", "2g", 0, 0.5, 0.2627], ["Cu", "2g", 0, 0.5, 0.7349], ["Ga", "1b", 0.5, 0.5, 0], ["Ga", "1d", 0, 0, 0.5]], "relaxed_in": "r²SCAN", "starting_structure": "a calculated one from the Open Quantum Materials Database"}, "values": {"mean_charges_e": {"Hf": 1.54, "Ti": 1.37, "Ni": -0.83, "Cu": -0.51, "Ga": -0.12}, "charges_of_unlike_sites_e": {"Ga1": -0.18, "Ga2": -0.05}, "mean_basin_volumes_Å3": {"Hf": 13.0, "Ti": 9.8, "Ni": 14.5, "Cu": 13.5, "Ga": 14.3}}, "ground_state": {"method": "r²SCAN", "program": "our DFT code", "energy_above_hull_meV_per_atom": 40, "magnetic_order": "none"}, "run_times": {"this_property": ["Our DFT code, r²SCAN single point with Bader charges (8 atoms, 810 k-points): 50 s on 4 vCPUs (AMD EPYC)."]}}